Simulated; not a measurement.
{"formula": "FrBiCl14", "space_group": "P1", "property": "relaxed structure and formation energy", "method": {"name": "r²SCAN+rVV10", "program": "dft", "known_error": "On layered crystals in our tests, it missed measured formation enthalpies by 0.08 eV per atom and volumes by 1.9% on average."}, "notes": ["The values with spin–orbit coupling rest on a further run, with no atom moved. All the others leave it out. In our tests on four compounds of Pb, formation energies lay 0.12 eV per atom below measured enthalpies on average without the coupling, and 0.03 below with it.", "The hull is built from a list of measured and predicted phases of these elements, in the same method. Most of those were relaxed by a learned potential and then loosely by DFT, which in a few left the potential's cell as it was.", "A label such as Cl1 counts that element's sites, in the structure's order.", "The formation energy is relative to bcc Fr (a calculated form, as the solid has never been made), rhombohedral Bi and Cl₂ molecules.", "Nearly all the compounds of Fr from which the hull is built are copies of like elements' compounds, so a missing competing phase is likelier than usual.", "DFT overbinds the Cl₃⁻ ion. In our test of the free ion, Cl⁻ and Cl₂ bind by 1.07 eV in CCSD(T), but by 1.50 in r²SCAN and 1.29 in HSE06. So a crystal that holds it can seem more stable than it is, by about that difference for each ion. In our tests on three salts of Br₃⁻ and I₃⁻, which are measured from the solid halogens, r²SCAN and HSE06 differed by under 0.1 eV, against 0.6 to 0.7 for those of F₃⁻.", "Francium has no stable isotope, so this crystal is radioactive.", "The gap of a halide in r²SCAN+rVV10 is typically 25 to 35% too narrow, by our tests."], "caution": "Some of these results are doubtful; see the notes after them.", "structure": {"cell": {"a": 7.265, "b": 8.389, "c": 9.569, "alpha": 107.05, "beta": 100.92, "gamma": 94.42}, "sites": [["Fr", "1a", 0, 0, 0], ["Bi", "1a", 0.486, 0.3808, 0.8188], ["Cl", "1a", -0.0403, 0.4449, 0.1745], ["Cl", "1a", 0.0772, 0.3501, 0.343], ["Cl", "1a", 0.1172, 0.3005, 0.6768], ["Cl", "1a", 0.1923, 0.7766, 0.2907], ["Cl", "1a", 0.3345, 0.0122, 0.3534], ["Cl", "1a", 0.3568, 0.7128, 0.9727], ["Cl", "1a", 0.4135, 0.3396, 0.0492], ["Cl", "1a", 0.4598, 0.8798, 0.8706], ["Cl", "1a", 0.4932, 0.3895, 0.4647], ["Cl", "1a", 0.5978, 0.0874, 0.7478], ["Cl", "1a", 0.7596, 0.3546, 0.5608], ["Cl", "1a", 0.8208, 0.5707, 0.9604], ["Cl", "1a", 0.9505, 0.7143, 0.6079], ["Cl", "1a", 1.0305, 0.9613, 0.6275]], "relaxed_in": "r²SCAN+rVV10", "before_relaxation": {"source": "a guess, made by putting other elements into another crystal's structure, with its cell estimated from like compounds, by learned potentials and a fit to DFT's volumes", "space_group": "P1", "cell": {"a": 8.18, "b": 8.509, "c": 10.216, "alpha": 103.95, "beta": 110.31, "gamma": 97.57}, "sites": [["Fr", "1a", 0, 0, 0], ["Bi", "1a", 0.4542, 0.4114, 0.8498], ["Cl", "1a", 0.0396, 0.4178, 0.2094], ["Cl", "1a", 0.0569, 0.3662, 0.4022], ["Cl", "1a", 0.0714, 0.3054, 0.6459], ["Cl", "1a", 0.1911, 0.777, 0.3098], ["Cl", "1a", 0.2915, 0.0289, 0.3821], ["Cl", "1a", 0.3215, 0.7307, 0.9867], ["Cl", "1a", 0.3657, 0.364, 0.05], ["Cl", "1a", 0.4201, 0.9139, 0.9138], ["Cl", "1a", 0.4814, 0.4022, 0.53], ["Cl", "1a", 0.5821, 0.1516, 0.8228], ["Cl", "1a", 0.736, 0.3597, 0.5871], ["Cl", "1a", 0.7516, 0.6246, 0.9984], ["Cl", "1a", 0.9261, 0.7299, 0.6339], ["Cl", "1a", 0.9941, 0.9736, 0.6369]]}}, "values": {"formation_energy_eV_per_atom": -0.682, "energy_above_hull_meV_per_atom": 69, "band_gap_eV": 2.55, "gap_is_direct": false, "least_direct_gap_eV": 2.59, "density_g_per_cm3": 2.84, "volume_Å3_per_atom": 33.87, "magnetic_order": "none", "formation_energy_with_spin_orbit_eV_per_atom": -0.657, "band_gap_with_spin_orbit_eV": 2.5, "least_direct_gap_with_spin_orbit_eV": 2.53, "dimensions_of_bonding": 2, "is_polar": true, "nearest_neighbours_Å": {"Cl–Cl": 2.02, "Bi–Cl": 2.47, "Fr–Cl": 3.53}, "neighbours": {"Fr": "12 Cl at 3.53 to 3.90 Å", "Bi": "5 Cl (4 at 2.47 to 2.70 and 1 at 3.05 Å) [2 more Cl at 3.42 Å]", "Cl1 and Cl14": "2 Cl (1 at 2.05 to 2.07 and 1 at 2.64 to 2.75 Å) (174 to 178° apart) and 1 Fr at 3.53 to 3.67 Å", "Cl2, Cl4, Cl5 and Cl13": "1 Cl at 2.02 to 2.07 Å and 1 Fr at 3.62 to 3.90 Å", "Cl3": "1 Bi at 2.70 Å and 2 Cl at 2.75 Å", "Cl6": "1 Cl at 2.10 Å, 1 Bi at 3.05 Å (Cl–Cl–Bi 104°) and 1 Fr at 3.67 Å", "Cl7": "1 Bi at 2.47 Å and 1 Fr at 3.84 Å", "Cl8": "2 Cl at 2.10 and 2.61 Å (178° apart) and 2 Fr at 3.84 and 3.88 Å", "Cl9": "1 Cl at 2.06 Å", "Cl10 and Cl12": "1 Bi at 2.59 to 2.68 Å, 1 Cl at 2.61 to 2.64 Å (Bi–Cl–Cl 105 to 114°) and 1 Fr at 3.62 to 3.69 Å", "Cl11": "2 Cl at 2.06 and 2.75 Å (177° apart)"}, "lowest_mixture_of_other_formulas": [{"formula": "Cl2", "space_group": "Cmce", "share_of_atoms": 0.625, "formation_energy_eV_per_atom": -0.207, "structure_is_from": "the Materials Project"}, {"formula": "Fr3Bi2Cl9", "space_group": "Pnma", "share_of_atoms": 0.292, "formation_energy_eV_per_atom": -1.778, "structure_is_by_analogy": true}, {"formula": "BiCl3", "space_group": "Cmc2_1", "share_of_atoms": 0.083, "formation_energy_eV_per_atom": -1.23, "structure_is_from": "our own calculations"}], "energy_above_that_mixture_meV_per_atom": 69}, "notes_on_the_results": {"notes": ["DFT reaches this structure both by itself and after a learned potential has taken the relaxation's first steps. No distortion of lower symmetry was looked for, except any that an order of spins or orbitals brings, so the crystal may be unstable against one.", "The crystal's relaxation moved far from the starting structure.", "The strongest bonds, judged by their lengths, form layers and separate Cl₂ groups, and the shortest contact between those is Cl–Cl at 2.75 Å.", "No moments survive from a start with parallel spins.", "The band gap is indirect, from the zone-boundary point k = (0, 0.5, 0) to the zone-boundary point k = (0.5, 0, 0). The least direct gap lies at the zone-boundary point k = (0, 0.5, 0). Here k is in the reciprocal axes of the conventional cell."]}, "run_times": {"relaxation_and_ground_state": ["The learned potential PET-MAD, first guess at the structure, which DFT may not use (16 atoms): 17 s on 4 vCPUs (AMD EPYC).", "r²SCAN+rVV10 single point, 2 runs (16 atoms, 18 k-points, spin-polarised): 77 s to 1.7 min each on 16 vCPUs (Intel Xeon).", "r²SCAN+rVV10 single point (16 atoms, 12 k-points): 93 s on 4 vCPUs (Intel Xeon).", "r²SCAN+rVV10 relaxation, unconverged (16 atoms, 18 k-points, 30 steps): 6.9 min on 16 vCPUs (AMD EPYC).", "r²SCAN+rVV10 relaxation, 4 runs (16 atoms): from 46 s (80 k-points, 2 steps) to 7.0 min (12 k-points, 21 steps) on 16 vCPUs, summing to 13 min.", "r²SCAN+rVV10 single point with band energies, 3 runs (16 atoms, 24 k-points): from 40 s (bands at 107 k-points) to 71 s (bands at 74 k-points) on 16 vCPUs, summing to 2.6 min.", "r²SCAN+rVV10+SOC single point with band energies (16 atoms, 12 k-points, bands at 13 k-points): 3.3 min on 16 vCPUs (Intel Xeon).", "Together these used 7.7 vCPU-hours."]}}